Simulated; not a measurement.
{"formula": "La8Ag2Al", "space_group": "C2/m", "property": "electric field gradients and quadrupole couplings", "method": {"name": "r²SCAN", "program": "dft", "known_error": "In our tests on 74 crystals, 83 quadrupole couplings of various elements lay typically 10% from the measured ones, and within 25% four times in five, though small ones can be far off."}, "notes": ["The gradients are for atoms at rest. Vzz is the tensor's principal value of largest size. A coupling is the size of eQVzz/h, for the isotope's tabulated quadrupole moment Q (Stone, IAEA, INDC(NDS)-0833, 2021). A site's number counts its element's sites in the structure's order."], "caution": "Some of these results are doubtful; see the notes after them.", "values": {"sites": {"La1": {"Vzz_1e21_V_per_m2": -7.22, "asymmetry": 0.47, "isotope": "139La", "quadrupole_coupling_size_MHz": 36.0, "highest_NQR_line_MHz": 7.53}, "La2": {"Vzz_1e21_V_per_m2": -9.94, "asymmetry": 0.34, "isotope": "139La", "quadrupole_coupling_size_MHz": 49.5, "highest_NQR_line_MHz": 10.5}, "La3": {"Vzz_1e21_V_per_m2": 5.47, "asymmetry": 0.75, "isotope": "139La", "quadrupole_coupling_size_MHz": 27.2, "highest_NQR_line_MHz": 5.49}, "La4": {"Vzz_1e21_V_per_m2": -11.4, "asymmetry": 0.34, "isotope": "139La", "quadrupole_coupling_size_MHz": 56.7, "highest_NQR_line_MHz": 12.0}, "Ag": {"Vzz_1e21_V_per_m2": -6.92, "asymmetry": 0.79}, "Al": {"Vzz_1e21_V_per_m2": -1.43, "asymmetry": 0.61, "Vzz_axis": "at 54° to its shortest bond (to La)", "isotope": "27Al", "quadrupole_coupling_size_MHz": 5.08, "highest_NQR_line_MHz": 1.43}}}, "structure": {"cell": {"a": 18.948, "b": 5.272, "c": 7.566, "beta": 111.38}, "sites": [["La", "4i", 0.0857, 0, 0.4632], ["La", "4i", 0.1712, 0, 0.9875], ["La", "4i", 0.3094, 0, 0.6821], ["La", "4i", 0.4779, 0, 0.2285], ["Ag", "4i", 0.3251, 0, 0.2931], ["Al", "2a", 0, 0, 0]], "relaxed_in": "r²SCAN", "starting_structure": "a calculated one from the Alexandria database"}, "ground_state": {"method": "r²SCAN", "program": "dft", "energy_above_hull_meV_per_atom": 24, "magnetic_order": "none"}, "notes_on_the_results": {"notes": ["By Löwdin's projections, Al's p orbital along the axis of Vzz holds 0.79 electrons, and the two across it 0.75 each on average. These counts move charge from anions to cations, so they compare only between sites with like neighbours, and to about 0.03 electron. In our tests an imbalance of under 0.2 electron followed the gradient poorly.", "At La1, La2, La3, La4 and Ag, a coarser mesh of k-points may change the gradient by up to a quarter, or by 0.04 × 10²¹ V/m² where it is small."]}, "run_times": {"this_property": ["r²SCAN single point with electric field gradients, 2 runs (11 atoms): 17 s (315 k-points) and 27 s (560 k-points) on 16 vCPUs (AMD EPYC).", "r²SCAN single point (11 atoms, 315 k-points): 28 s on 16 vCPUs (AMD EPYC).", "Together these used 19 vCPU-minutes."]}}